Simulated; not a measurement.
{"formula": "Ag2ZnSiS4", "space_group": "Pc", "property": "point defect", "of": {"defect": "S vacancy", "site": ["S", "2a", 0.8166, 0.3406, 0.7188]}, "method": {"name": "r²SCAN supercell at one k-point, searched from several starting structures in PBEsol, corrected for its size, and set against HSE06's band edges", "program": "VASP 6.6.1, with our DFT code for the band edges and the permittivity, and pydefect 0.10.1 for the correction", "known_error": "Seven anion vacancies' levels were 0.6 eV from measured ones on average; formation energies were 0.5 eV off for Schottky and Frenkel pairs, nearly all in halides, and a like calculation of neutral oxygen vacancies was 0.8 eV off."}, "notes": ["The remaining notes are on the crystal's structure and ground state.", "r²SCAN puts Cu's and Ag's filled d levels too high, so such a compound's gap is typically 0.6 to 1.1 eV too narrow, and can close."], "caution": "Some of these results are doubtful; see the notes after them.", "structure": {"cell": {"a": 6.427, "b": 6.553, "c": 10.163, "beta": 128.8}, "sites": [["Ag", "2a", 0, 0.1536, 0], ["Ag", "2a", 0.234, 0.3205, 0.7475], ["Zn", "2a", 0.7418, 0.3142, 0.242], ["Si", "2a", 0.4979, 0.184, 0.4951], ["S", "2a", 0.1529, 0.1994, 0.4816], ["S", "2a", 0.4096, 0.3156, 0.2733], ["S", "2a", 0.6124, 0.1265, 0.0075], ["S", "2a", 0.8166, 0.3406, 0.7188]], "relaxed_in": "r²SCAN", "starting_structure": "a calculated one from the Materials Project"}, "values": {"host_band_gap_eV": 2.95, "stable_charges": [2, 0], "further_charges_may_be_stable": true, "transition_levels": [{"charges": "+2/0", "above_valence_band_eV": 0.91, "below_conduction_band_eV": 2.04}], "formation_energy_with_fermi_level_at_valence_band_top_eV": {"+2": 0.11, "+1": 1.4, "0": 1.94}, "formation_energy_with_fermi_level_in_mid_gap_eV": 1.94, "growth_for_these_energies": {"favours_the_defect": "most", "chemical_potentials_from_elements_at_0_K_eV": {"S": -0.68}, "in_equilibrium_with": ["elemental Ag", "solid SiS₂ from the Materials Project", "solid ZnS from the Materials Project"]}, "opposite_growth": {"chemical_potentials_from_elements_at_0_K_eV": {"S": 0.0}, "in_equilibrium_with": ["elemental S"], "adds_to_formation_energy_eV": 0.68}, "capture_of_a_carrier": {"charge_before": 2, "captures": "electron", "zero_phonon_line_eV": 1.67, "relaxation_energy_eV": 0.53, "mean_phonon_energy_meV": 35, "huang_rhys_factor": 15.0, "classical_barrier_to_nonradiative_capture_eV": 0.61, "emission_peak_if_radiative_eV": 1.14, "emission_width_at_300_K_eV": 0.42}}, "ground_state": {"method": "r²SCAN", "program": "our DFT code", "energy_above_hull_meV_per_atom": 0, "magnetic_order": "none"}, "notes_on_the_results": {"notes": ["Charges from +2 to 0 were calculated, in a supercell of 64 atoms whose images lie 12.1 Å apart. There, at one mean-value k-point, away from Γ, VASP relaxed nine defect structures with PBEsol, and then, with r²SCAN, the best at each charge that the defect held. A relaxation stops, often at its first step in the second functional, once it is predicted to gain under 4 meV more in the first or 8 meV in the second, and that gain is counted. One that runs out of steps may have up to 50 meV left. The size correction (after Kumagai and Oba) uses a static permittivity of 8.5 to 8.7 by axis. Of three sites it is on the one that is lowest at a charge of +2, by 0.19 and 0.59 eV in PBEsol. Its other charges were started only there, and on another site its levels may differ. Of the four sites that S has, only three were calculated.", "Aligned by the mean electrostatic potential, HSE06's valence-band top lies 0.52 eV below r²SCAN's, and its conduction-band bottom 0.20 eV above r²SCAN's, whose gap is 2.24 eV with the supercell's settings. Unless it is said below, a deep level stays put while those edges move, so its depth changes by that edge's shift.", "The level (+2/0) takes more than one electron at once (negative U), and there the charge +1 lies 0.37 eV higher.", "At a charge of +2, one Si atom nearby moves 1.0 Å away from the site, and then has 3 S at 2.08 Å. At a charge of 0, one Ag atom nearby moves 1.5 Å towards the site, and then has 1 Si at 2.46 Å, 1 S at 2.62 Å and 2 Ag at 3.04 to 3.29 Å.", "At a charge of +2 the defect can capture an electron from the conduction-band bottom, which frees 1.67 eV. The atoms then move, by 3.3 amu^½ Å in mass-weighted distance, and give 0.53 eV to phonons, so the emission peaks at 1.14 eV. Of that relaxation, 0.10 eV is the correction for the cell's size, mostly for the ions' polarisation beyond it. The motion and its forces are only those within the cell. By the forces that set off that motion, the phonons' mean energy is 35 meV, and so the Huang–Rhys factor is 15. That makes the band 0.32 eV wide at half its height in the cold, and 0.42 eV at 300 K. The two states' parabolas cross 0.61 eV up, which is the classical barrier to capture without light. Any error in HSE06's gap passes into these energies. This capture is at the level (+2/+1), 1.28 eV above the valence-band top and 1.67 eV below the conduction-band bottom. That isn't among the levels above, since the state at a charge of +1 misses being stable by 0.37 eV where it comes nearest. In that state, with one unpaired electron and 66% of the atoms' spin on one Si, two S and one Ag, one Si atom nearby moves 1.3 Å away from the site, and then has 3 S at 2.14 Å and 1 Ag at 2.59 Å. Stiff modes rule the phonons' mean energy, so the Huang–Rhys factor is a lower bound. In our tests in GaN, this method's emission peaks were 0.15 to 0.9 eV too low.", "No run was made at a negative charge, since the search stops where PBEsol shows no level of the defect's own for more electrons, so such a state isn't ruled out.", "A separate search, for the crystal's doping limits, found this defect lower, with a formation energy at the valence-band top of 4.19 eV at a charge of −1 and 6.88 eV at −2, though perhaps on another site. So a stable charge or a level may be missing or wrong here.", "Only the nearest neighbours are listed, so longer bonds may be left out. HSE06 often makes so wide a gap too narrow, by a few tenths of an eV or, in the widest, by over 2 eV, so levels may lie further from one edge or both than is given, and one just inside the true gap may be missed. The edges' error also passes into the formation energies of charged states, and of those with a shallow or localised carrier."]}, "run_times": {"this_property": ["Our DFT code, r²SCAN single point (16 atoms, 36 k-points): 14 s on 4 vCPUs (AMD EPYC).", "Our DFT code, HSE06 single point with band energies (16 atoms, 36 k-points, bands at 1 k-point): 2.1 min on 16 vCPUs (AMD EPYC).", "Our DFT code, r²SCAN single point with band energies (16 atoms, 60 k-points, bands at 4 k-points): 22 s on 4 vCPUs (AMD EPYC).", "Our DFT code, r²SCAN DFPT Γ-point phonons, permittivity and Born charges with their ground state (16 atoms, 48 k-points, further k-points of its own for the field's response): 1.8 min on 16 vCPUs (AMD EPYC).", "pydefect, finite-size charge corrections, 10 runs: 2 to 3 s each on 4 vCPUs (Intel Xeon), summing to 21 s.", "Its runs, timed or not, include those on the perfect crystal, and any on an element, but not those behind its hull of competing phases."]}}